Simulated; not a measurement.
{"series": "Ions by the loss of Me from MMe3(OH2), in the gas", "what_changes": "the central atom, M", "about": "These values are gathered from the members' own records, and the series may have further members that aren't given here. A pair of members is compared in the methods that have both. The methods disagree on it if two put it in opposite orders, each by more than any stated margin, and it's otherwise too close to tell if one is within that margin. Signs are counted likewise. A percentage is null where the mean size is within the margin. Agreement between methods doesn't show that they're right.", "quantities": [{"quantity": "the threshold at 0 K of dissociative attachment, with the electron on what is lost, in eV"}, {"quantity": "the threshold at 0 K of dissociative ionisation, in eV", "methods_and_checks": ["A threshold is the least energy that an electron has to bring for the parts at rest, with no barrier or resonance calculated, and a negative one means that the step gives out energy. Single points in PySCF, in a triple-zeta basis with diffuse functions (quadruple zeta for CCSD(T)), on ωB97X-D3(BJ) structures, with a shared spin–orbit shift and, unless the value is vertical, zero-point energy. A member may never have been made. Each ion has the lowest form that any start reached. Other isomers weren't searched for, and may lie lower. The check that follows covers only the members that are marked as within it. On 16 measured thresholds of dissociative ionisation (of halomethanes, three hydrides and three carbonyls), ωB97M-V is off by a mean of 0.25 eV (2.1%), which passes the limit of 3% that was set beforehand, as do its trends."], "members": [{"member": "e⁻ + BMe3(OH2) → BMe2(OH2)⁺ + CH3 + 2 e⁻", "ωB97M-V": 8.83, "PBE0-D3(BJ)": 8.77, "r²SCAN-D4": 8.65, "B2GP-PLYP-D3(BJ)": 8.74, "CCSD(T)": 8.91}, {"member": "e⁻ + AlMe3(OH2) → AlMe2(OH2)⁺ + CH3 + 2 e⁻", "ωB97M-V": 8.59, "PBE0-D3(BJ)": 8.53, "r²SCAN-D4": 8.45, "B2GP-PLYP-D3(BJ)": 8.49, "CCSD(T)": 8.64}, {"member": "e⁻ + GaMe3(OH2) → GaMe2(OH2)⁺ + CH3 + 2 e⁻", "ωB97M-V": 8.35, "PBE0-D3(BJ)": 8.27, "r²SCAN-D4": 8.2, "B2GP-PLYP-D3(BJ)": 8.27, "CCSD(T)": 8.43}, {"member": "e⁻ + InMe3(OH2) → InMe2(OH2)⁺ + CH3 + 2 e⁻", "ωB97M-V": 7.96, "PBE0-D3(BJ)": 7.83, "r²SCAN-D4": 7.74, "B2GP-PLYP-D3(BJ)": 7.84, "CCSD(T)": 7.98}], "agreement": {"margin": 0.05, "all methods": {"on_each_member's_sign": {"agree": 4, "disagree": 0}, "on_each_pair's_order": {"agree": 6, "disagree": 0}}, "PBE0-D3(BJ) against ωB97M-V": {"on_each_member's_sign": {"agree": 4, "disagree": 0}, "on_each_pair's_order": {"agree": 6, "disagree": 0}, "mean_difference": -0.0825, "mean_absolute_difference_as_percent_of_the_mean_size": 1.0, "mean_absolute_difference_in_changes_between_members_as_percent_of_their_mean_size": 8.1}, "r²SCAN-D4 against ωB97M-V": {"on_each_member's_sign": {"agree": 4, "disagree": 0}, "on_each_pair's_order": {"agree": 6, "disagree": 0}, "mean_difference": -0.173, "mean_absolute_difference_as_percent_of_the_mean_size": 2.0, "mean_absolute_difference_in_changes_between_members_as_percent_of_their_mean_size": 9.5}, "B2GP-PLYP-D3(BJ) against ωB97M-V": {"on_each_member's_sign": {"agree": 4, "disagree": 0}, "on_each_pair's_order": {"agree": 6, "disagree": 0}, "mean_difference": -0.0975, "mean_absolute_difference_as_percent_of_the_mean_size": 1.2, "mean_absolute_difference_in_changes_between_members_as_percent_of_their_mean_size": 4.6}, "CCSD(T) against ωB97M-V": {"on_each_member's_sign": {"agree": 4, "disagree": 0}, "on_each_pair's_order": {"agree": 6, "disagree": 0}, "mean_difference": 0.0575, "mean_absolute_difference_as_percent_of_the_mean_size": 0.7, "mean_absolute_difference_in_changes_between_members_as_percent_of_their_mean_size": 7.4}}}, {"quantity": "the threshold at 0 K of dissociative attachment, with the electron on what remains, in eV"}]}